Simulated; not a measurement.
{"formula": "W2RhPt", "space_group": "Pmm2", "property": "orbital make-up of the electronic states", "method": {"name": "r²SCAN, with Löwdin's projections of the states", "program": "our DFT code", "known_error": "In our tests on 61 crystals, our DFT code and VASP agreed within 0.05 eV on a centre and 1 point on a share nine times in ten, but another choice of orbitals often changes a share by 10 to 60% of itself, and typically moves a centre by 0.1 eV, or by 0.3 for an early metal's d and 0.7 for a metal's p."}, "notes": ["Our DFT code projects the states on free atoms' orbitals, made orthogonal by Löwdin's method, and our own script averages over energy, so counts and shares are approximate.", "A shell's centre is the mean energy of the middle 80% of its filled states, over all its element's atoms, and its marks are the means around their 10% and 90% points. Its count includes its share of the bonds, so a formally empty shell has one too.", "Energies are from the Fermi level, and states are counted down to −12 eV, or −17 for W 5d. A shell may have gaps between its marks, so its centre is a mean and needn't be a level. Weight in a distant band can pull a mark far out, and the centre too.", "Densities of states are of both spins, and are converged to about 5%, except beside narrow peaks and in dips. Those at the Fermi level are averaged over about 0.1 eV, so beside a steep edge they take in its tail.", "The rest of the states lies in shells that aren't named, such as most elements' outer s, or in no orbital, as between the atoms. Most metals' empty p shells aren't projected on, so their neighbours' counts and shares take in part of that weight.", "These states are calculated without spin–orbit coupling, which would split Pt 5d and W 5d."], "values": {"filled_shells": {"W 5d": {"electrons_per_atom": 4.9, "centre_eV": -2.9, "lower_mark_eV": -6.1, "upper_mark_eV": -0.6}, "Rh 4d": {"electrons_per_atom": 8.2, "centre_eV": -3.22, "lower_mark_eV": -5.6, "upper_mark_eV": -1.2}, "Pt 5d": {"electrons_per_atom": 8.7, "centre_eV": -4.72, "lower_mark_eV": -6.6, "upper_mark_eV": -2.1}}, "states_at_the_fermi_level_per_eV_per_atom": 0.47, "mean_states_per_eV_per_atom_in_ranges_from_the_fermi_level": {"−1.5 to 0 eV": 0.89, "−0.3 to 0 eV": 0.51, "0 to 0.3 eV": 0.44, "0 to 1.5 eV": 0.6}, "shares_at_the_fermi_level_percent": {"W 5d": 57, "Rh 4d": 19, "Pt 5d": 12, "the rest": 12}, "states_at_the_fermi_level_per_eV_per_atom_of_its_element": {"W 5d": 0.53, "Rh 4d": 0.35, "Pt 5d": 0.22}}, "structure": {"cell": {"a": 2.739, "b": 4.454, "c": 4.891}, "sites": [["W", "1a", 0, 0, 0], ["W", "1b", 0, 0.5, 0.3351], ["Rh", "1c", 0.5, 0, 0.4963], ["Pt", "1d", 0.5, 0.5, 0.8334]], "relaxed_in": "r²SCAN", "starting_structure": "a calculated one from the Alexandria database"}, "ground_state": {"method": "r²SCAN", "program": "our DFT code", "energy_above_hull_meV_per_atom": 14, "magnetic_order": "none"}, "notes_on_the_results": {"notes": ["Within 1.5 eV of the Fermi level the density of states, per eV and atom and averaged over about 0.1 eV, is highest (1.17) at −1.40 eV. Within 1.5 eV of the Fermi level it is lowest (0.44) at +0.20 eV."]}, "run_times": {"this_property": ["Our DFT code, r²SCAN single point with density of states (4 atoms, 728 k-points, 5,040-point k-mesh for the density of states): 43 s on 4 vCPUs (AMD EPYC)."]}}